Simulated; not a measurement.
{"formula": "ScZr2Mn", "space_group": "I4/mmm", "property": "optical response and colour of a metal", "method": {"name": "r²SCAN", "program": "dft", "known_error": "In our tests on 21 metals, its reflectance near 633 nm missed the measured one by 4 percentage points in the median, but by 19 to 28 in copper, TiN and AuAl₂, and in an earlier test by 38 in VN."}, "notes": ["The spectrum is that of independent particles, without local fields or spin–orbit coupling. The free electrons' damping isn't calculated, but taken as 0.1 eV. The transitions between bands are smeared by 0.1 eV, and their lifetimes, which would smooth peaks and dips, are left out.", "A reflectance is a flat surface's at normal incidence, and the colour is that of its mirror reflection in daylight. They and ε are means over polarisations. The film is free-standing and has that mean ε, and the sunlight is AM1.5G. The sphere is far smaller than the wavelength, and a value for a range is a mean over photon energy.", "These are the figures of the magnetic order that is given, and can change much with that order. The plasma energy and colour can be far off if the moments are false.", "The lowest plasmon is taken as the first energy at which ε₁ rises through zero with an ε₂ under 2, or under 5 if that zero is sharp. The strongest peak of energy loss can lie far higher. Over 8 eV ε₁ often grazes zero, so the plasmon can be many eV wide, and another zero could have counted. Its energy hasn't been tested against measurement.", "The remaining notes are on the crystal's structure and ground state.", "r²SCAN can give a metal moments that are too large, or that the real one lacks, and can choose the wrong order."], "caution": "The crystal's structure or ground state is in some doubt; see the notes after the results.", "values": {"unscreened_plasma_energy_of_free_electrons_eV": 2.46, "least_unscreened_plasma_energy_over_polarisations_eV": 2.24, "polarisation_of_plasmon_and_onset": "across c", "lowest_plasmon_eV": 15.01, "interband_onset_eV": null, "reflectance_percent": {"450 nm": 56, "550 nm": 63, "633 nm": 60, "650 nm": 60}, "permittivity_at_633_nm": {"ε1": -3.0, "ε2": 27}, "interband_ε2": {"0.5 eV": 78, "0.75 eV": 49, "1 eV": 32, "1.25 eV": 34, "1.5 eV": 29, "2 eV": 27, "3 eV": 11, "5 eV": 6.2}, "plasmonic_quality_−ε1/ε2_at_633_nm": 0.11, "colour_CIELAB": {"L*": 83, "a*": -3, "b*": 6, "C*": 6}, "sunlight_absorbed_by_an_opaque_piece_percent": 39, "daylight_through_a_10_nm_film_percent": 19, "width_of_hyperbolic_range_eV": 0.0, "absorption_of_a_small_sphere_in_water_um2_per_um3": {"400 to 700 nm": 17, "700 to 1350 nm": 4.3}, "mean_interband_ε2_from_800_to_2500_nm": 41}, "structure": {"cell": {"a": 4.384, "c": 8.88}, "sites": [["Sc", "2a", 0, 0, 0], ["Zr", "4d", 0, 0.5, 0.25], ["Mn", "2b", 0, 0, 0.5]], "relaxed_in": "r²SCAN", "starting_structure": "a calculated one from the Alexandria database"}, "ground_state": {"method": "r²SCAN", "program": "dft", "energy_above_hull_meV_per_atom": 103, "magnetic_order": "antiferromagnetic"}, "notes_on_the_results": {"notes": ["The free electrons' plasma energy is 2.46 eV (2.6 across c and 2.2 along c). The plasmon is given for light polarised across c, where the crystal conducts best. That polarisation's ε₁ first rises through zero at 0.98 eV, but with an ε₂ of 33 that is too damped to count as a plasmon. The lowest zero that is sharp, or has little loss, is the plasmon at 15.01 eV.", "Up to 8 eV, the mean ε₂ of the transitions between bands has local peaks of 14 at 3.7 eV and 4.1 at 7.6 eV. For light polarised across c, the ε₂ of the transitions between bands is already over 1 at 0.3 eV, the lowest energy that is looked at, so no onset is given. A clear window, in which it stays under 1 just above the plasmon, is looked for only where the plasmon lies under 5 eV.", "The absorption of a small sphere of it in water has no strong, clear peak between 0.5 and 5 eV, but rises to 87 μm² per μm³ by 5 eV. The sphere's plasmon needs ε₁ near −3.5 and a small ε₂.", "From 3.27 eV to 3.64 eV, ε₁ is negative for one polarisation and positive for another, and that is the widest of several such stretches. But to count as hyperbolic it has to be larger in size than ε₂ in both, and no such range is 0.05 eV wide. Within that stretch it comes nearest at 3.48 eV, where ε is 1.7 + 13i across c and −3.1 + 9.4i along c.", "The remaining notes are on the crystal's structure and ground state.", "The crystal's relaxation moved far from the starting structure.", "The crystal's relaxation began in space group Immm with 4 atoms in the primitive cell, and ended within 0.03 Å of the higher symmetry of space group I4/mmm."]}, "run_times": {"this_property": ["r²SCAN single point with independent-particle optics (8 atoms, 512 k-points, 140 bands, k·p interpolation between the k-points, spin-polarised): 2.8 min on 4 vCPUs (Intel Xeon)."]}}